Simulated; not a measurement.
{"formula": "CuSc4N3", "space_group": "P6_3/mmc", "property": "relaxed structure and formation energy", "method": {"name": "r²SCAN", "program": "dft", "known_error": "On compounds other than oxides and halides in our tests, it missed measured formation enthalpies by 0.06 eV per atom and volumes by 1.6% on average. Its competing phases and elements may have used any of our builds. Put on one zero, their energies agreed within 0.13 meV per atom in nine of ten, but about one magnetic run in fifty ended in another state."}, "notes": ["A learned potential took the relaxation's first steps, and DFT finished it. No distortion of lower symmetry was looked for, except any that an order of spins or orbitals brings, so the crystal may be unstable against one.", "The hull is built from a list of measured and predicted phases of these elements, in the same method. Most of those were relaxed by a learned potential and then loosely by DFT, which in a few left the potential's cell as it was.", "In our tests the cohesive energies of 22 transition metals missed by 0.4 eV per atom on average, and a compound carries its elements' errors in proportion.", "The states at the Fermi level are averaged over about 0.1 eV.", "A label such as Sc1 counts that element's sites, in the structure's order.", "The formation energy is relative to fcc Cu, hcp Sc (ferromagnetic in r²SCAN, unlike the real metal; the moments lower that metal by about 40 meV per Sc atom) and N₂ molecules.", "Our list of phases has no other structure of this formula, so none was compared.", "r²SCAN can give a metal moments that are too large, or that the real one lacks, and can choose the wrong order."], "caution": "Some of these results are doubtful; see the notes after them.", "values": {"formation_energy_eV_per_atom": -1.603, "energy_above_hull_meV_per_atom": 99, "cohesive_energy_eV_per_atom": 5.9, "band_gap_eV": 0.0, "states_at_fermi_level_per_eV_per_atom": 0.24, "unenhanced_sommerfeld_coefficient_mJ_per_K2_per_mol_of_atoms": 0.56, "density_g_per_cm3": 4.52, "volume_Å3_per_atom": 13.1, "magnetic_order": "ferromagnetic", "kind_of_order_is_decided_in_this_method": false, "net_moment_μB_per_formula_unit": 1.19, "dimensions_of_bonding": 3, "is_polar": false, "nearest_neighbours_Å": {"Sc–N": 2.19, "Cu–Sc": 2.81}, "neighbours": {"Cu": "6 Sc at 2.81 Å and 6 Cu at 3.19 Å [anticuboctahedron]", "Sc1": "3 N at 2.19 Å, 3 Cu at 2.81 Å and 9 Sc (3 at 3.14 and 6 at 3.19 Å)", "Sc2": "6 N (3 at 2.24 and 3 at 2.30 Å) and 12 Sc (3 at 3.13, 3 at 3.14 and 6 at 3.19 Å) [ScN₆ octahedron]", "N1": "6 Sc at 2.24 Å", "N2": "6 Sc (3 at 2.19 and 3 at 2.30 Å)"}, "lowest_mixture_of_other_formulas": [{"formula": "ScN", "space_group": "Fm-3m", "share_of_atoms": 0.75, "formation_energy_eV_per_atom": -2.18, "structure_is_from": "the Materials Project"}, {"formula": "ScCu", "space_group": "Pm-3m", "share_of_atoms": 0.25, "formation_energy_eV_per_atom": -0.27, "structure_is_from": "the Materials Project"}], "energy_above_that_mixture_meV_per_atom": 99}, "structure": {"cell": {"a": 3.194, "c": 23.717}, "sites": [["Cu", "2c", "1/3", "2/3", 0.25], ["Sc", "4e", 0, 0, 0.1608], ["Sc", "4f", "1/3", "2/3", 0.0534], ["N", "2a", 0, 0, 0], ["N", "4f", "1/3", "2/3", 0.6112]], "relaxed_in": "r²SCAN", "before_relaxation": {"source": "a calculated one from the Open Quantum Materials Database", "space_group": "P6_3/mmc", "cell": {"a": 3.195, "c": 23.734}, "sites": [["Cu", "2c", "1/3", "2/3", 0.25], ["Sc", "4e", 0, 0, 0.1606], ["Sc", "4f", "1/3", "2/3", 0.0534], ["N", "2a", 0, 0, 0], ["N", "4f", "1/3", "2/3", 0.6116]]}}, "notes_on_the_results": {"notes": ["Through its 3 N, Sc1 shares edges with 3 Sc, and corners with 9 Sc (Sc–N–Sc 94 to 176°). Through its 6 N, Sc2 shares edges with 12 Sc, and corners with 6 Sc (Sc–N–Sc 176 to 180°). That count leaves out Cu.", "The magnetic order is undecided, since the lowest states are too close to rank with confidence.", "Its electrons could fill whole bands, but these overlap the next by at least 1.17 eV."]}, "run_times": {"relaxation_and_ground_state": ["The learned potential PET-MAD, first guess at the structure, which DFT may not use (16 atoms): 14 s on 4 vCPUs (AMD EPYC).", "r²SCAN single point, 5 runs (16 atoms): from 13 s (49 k-points, spin-polarised) to 74 s (288 k-points, spin-polarised, light settings) on 4 vCPUs, summing to 2.9 min.", "r²SCAN single point, 8 runs (spin-polarised): from 11 s (16 atoms, 288 k-points, light settings) to 51 s (32 atoms, 144 k-points, light settings) on 16 vCPUs (AMD EPYC), summing to 4.2 min.", "r²SCAN relaxation, 3 runs (16 atoms, spin-polarised): from 19 s (288 k-points, 5 steps) to 42 s (768 k-points, 4 steps) on 16 vCPUs (AMD EPYC), summing to 93 s.", "r²SCAN single point with band energies (16 atoms, 768 k-points, bands at 116 k-points, spin-polarised): 28 s on 16 vCPUs (AMD EPYC).", "Together these used 1.9 vCPU-hours."]}}